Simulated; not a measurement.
{"formula": "YPoBr", "space_group": "Pmmn", "property": "spin–orbit splittings at the band edges", "method": {"name": "r²SCAN with spin–orbit coupling", "program": "dft", "known_error": "In our tests on 11 semiconductors with no atom heavier than tellurium, r²SCAN's split-off energies were typically 5% under the measured ones (in Carrier and Wei, arXiv:cond-mat/0403409), while its gaps are usually too narrow, and its spin splittings have had only one test against measurement (Sakano et al., arXiv:1205.3005)."}, "notes": ["The bands, and so the gap, were made self-consistent with spin–orbit coupling, with no atom moved.", "The crystal has an inversion, which with time reversal keeps every level twofold, so no band's spins are split.", "Coordinates of k are in the reciprocal axes of the conventional cell.", "The remaining notes are on the crystal's structure and ground state.", "Nearly all the compounds of Po from which the hull is built are copies of like elements' compounds, so a missing competing phase is likelier than usual.", "Without spin–orbit coupling, the gap in r²SCAN+rVV10 of a compound of Pb, Bi or Po can be far wider than the real one, as it is in PbTe and Bi₂Te₃.", "With spin–orbit coupling a gap in r²SCAN+rVV10 is usually too narrow, so it needn't be nearer the real one than the gap without."], "values": {"r²SCAN_gap_without_the_coupling_eV": 1.14, "r²SCAN_gap_with_the_coupling_eV": 0.75, "valence_top_at": "zone-boundary point k = (0, 0, 0.5)", "conduction_bottom_at": "near k = (0.5, 0.03, 0)", "valence_spin_splitting_meV": 0, "valence_spin_splitting_coefficient_α_eV_Å": 0, "conduction_spin_splitting_meV": 0, "conduction_spin_splitting_coefficient_α_eV_Å": 0}, "structure": {"origin_choice": 2, "cell": {"a": 4.243, "b": 6.234, "c": 8.184}, "sites": [["Y", "2a", 0.25, 0.25, 0.1449], ["Po", "2b", 0.25, 0.75, 0.1416], ["Br", "2b", 0.25, 0.75, 0.6285]], "relaxed_in": "r²SCAN+rVV10", "starting_structure": "a guess, made by putting other elements into another crystal's structure, with its cell estimated from like compounds, by learned potentials and a fit to DFT's volumes"}, "ground_state": {"method": "r²SCAN+rVV10", "program": "dft", "energy_above_hull_meV_per_atom": 28, "magnetic_order": "none"}, "notes_on_the_results": {"notes": ["Without the coupling, neither edge is a threefold level that lies clear of the other bands, so no split-off energy is given."]}, "run_times": {"this_property": ["r²SCAN single point, 2 runs (6 atoms): 7 s (54 k-points) and 14 s (200 k-points) on 4 vCPUs (Intel Xeon).", "r²SCAN single point with band energies, 2 runs (6 atoms, 54 k-points): 8 s (bands at 73 k-points) and 9 s (bands at 12 k-points) on 4 vCPUs.", "r²SCAN+SOC single point with band energies (6 atoms, 54 k-points, with a search for the band edges over many further k-points): 50 s on 16 vCPUs (AMD EPYC).", "Together these used 16 vCPU-minutes."]}}